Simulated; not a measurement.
{"material": "amorphous Nb₅₈Ti₄₂ oxide", "family": "optical oxide films and glasses", "design": {"base": "Nb", "second": "Ti", "second_percent": 42, "third": null, "third_percent": 0, "fourth": null, "fourth_percent": 0}, "nominal_atomic_percent": {"Nb": 17.63, "O": 69.6, "Ti": 12.77}, "method": "One cell of this glass, which learned potentials quenched from the melt and DFT then relaxed. One cell's values scatter about the glass's. Springs kept the hot anions from pairing. So fast a quench leaves more disorder than a real glass has, and the composition may really crystallise or unmix. VASP then calculated the cells in r²SCAN+rVV10 at one k-point, without spin. A cell counts as relaxed if no force is over 0.15 eV/Å. A learned potential proposes how the ions follow a strain or a field, and directions in which it slides are pinned. That can leave one cell's modulus a fifth too high. The moduli are Voigt's averages, an upper bound. Neighbours are counted within 1.32 times the cation's usual distance to its three nearest anions, and their means are over the cations. The mean bond length averages each kind of bond's median. The formation energy is from the elements' crystals and molecules, whose runs had their own cutoff and k-meshes, with no correction. The electrons' responses are plain r²SCAN's. The spectrum is of independent electrons on a finer mesh, with the empty bands raised by HSE06's shift. Tauc's line is fitted where α is 30,000 to 200,000 per cm, and no gap is given where it ends well below the cells' lowest transitions. The index is at 633 nm, from ε∞ in a finite field, with that spectrum's dispersion.", "check_against_measurements": {"summary": "Against measurements on dense films and bulk glasses of oxides and oxynitrides, this method's mean error, and its root-mean-square error in a change, were: density 1% low and 5% (45 cases); Young's modulus 18% low and 21% (29 cases); index 1% high and 3% (34 cases); dielectric constant κ 3% low and 37% (76 cases); Tauc gap 13% low and 23% (31 cases, and 1 with no value). Over amorphous materials of all sorts, they were 1% high and 2% for 50 bond lengths, and 1% high and 13% for 53 coordination numbers. No formation energy or thermal conductivity was compared.", "properties": {"density": {"bar": "met", "least_change_taken_as_resolved": "12%"}, "Young's modulus": {"bar": "missed, with an error in a change of 21% (23% among films), against a bar of 11% and 64% for predicting no change", "least_change_taken_as_resolved": "26%"}, "refractive index": {"bar": "missed, with an error in a change of 4.1% among films, against a bar of 3.5% and 19% for predicting no change", "least_change_taken_as_resolved": "7%"}, "dielectric constant κ": {"bar": "missed, with an error in a change of 37% (45% among films), against a bar of 15% and 90% for predicting no change", "least_change_taken_as_resolved": "57%"}, "Tauc gap": {"bar": "missed, with an error in a change of 23%, against a bar of 9% and 39% for predicting no change", "least_change_taken_as_resolved": "26%"}, "mean bond length": {"bar": "missed, with an error in a change of 2.7% among films, against a bar of 2% and 22% for predicting no change", "least_change_taken_as_resolved": "4%"}, "mean coordination number": {"bar": "missed, with an error in a change of 13% (15% among films), against a bar of 10% and 69% for predicting no change", "least_change_taken_as_resolved": "17%"}}}, "atoms_in_the_cell": {"Nb": 18, "O": 71, "Ti": 13}, "density_g_per_cm3": 4.039, "youngs_modulus_gpa": 77.708, "mean_coordination": 5.452, "mean_bond_length_angstrom": 1.946, "formation_energy_ev_per_atom": -3.02, "bulk_modulus_gpa": 54.947, "shear_modulus_gpa": 30.732, "failures": [], "structure_from_the_learned_potential": {"cubic_cell_side_angstrom": 11.175, "positions_angstrom": {"Nb": [[10.133, 6.221, 1.83], [8.59, 5.708, 9.533], [10.317, 5.135, 5.11], [10.621, 0.28, 10.7], [7.546, 6.765, 4.315], [0.94, 0.208, 7.158], [2.332, 1.456, 9.678], [8.595, 0.227, 6.457], [7.898, 9.829, 9.357], [2.651, 9.091, 4.651], [5.923, 9.632, 6.186], [7.345, 2.681, 1.958], [10.846, 8.003, 9.913], [1.527, 2.388, 4.293], [5.112, 3.145, 8.03], [5.85, 6.405, 8.296], [2.544, 7.194, 9.45], [1.798, 4.26, 0.783]], "O": [[3.925, 0.621, 10.283], [8.584, 0.432, 8.82], [3.496, 2.288, 4.185], [8.765, 10.416, 11.11], [8.494, 3.865, 9.339], [6.919, 5.166, 5.064], [2.729, 6.204, 7.79], [8.826, 8.154, 9.471], [3.884, 3.545, 0.649], [2.358, 9.391, 0.963], [8.112, 1.96, 6.724], [1.973, 3.201, 2.335], [8.492, 7.272, 2.516], [10.818, 9.888, 9.616], [5.093, 5.047, 7.225], [6.986, 10.96, 5.424], [6.113, 6.752, 2.939], [5.129, 6.052, 0.98], [10.163, 8.116, 0.666], [7.26, 2.101, 0.082], [9.767, 1.872, 10.61], [6.847, 6.372, 10.193], [8.757, 10.145, 2.779], [4.486, 9.526, 4.957], [3.967, 5.899, 4.797], [1.099, 1.699, 6.084], [1.304, 7.436, 10.99], [7.749, 9.746, 7.407], [2.658, 5.929, 1.789], [7.706, 6.075, 7.876], [6.345, 1.98, 8.67], [0.401, 7.12, 2.625], [4.484, 6.675, 9.647], [3.435, 7.877, 3.036], [10.415, 10.706, 7.002], [1.91, 10.281, 5.897], [5.574, 2.951, 6.068], [0.082, 4.965, 0.865], [9.685, 5.061, 3.184], [10.863, 10.918, 1.409], [6.902, 8.174, 5.201], [9.322, 6.763, 5.081], [2.68, 4.0, 5.734], [9.082, 1.784, 2.223], [2.067, 7.584, 5.424], [1.568, 2.996, 10.598], [3.381, 8.888, 9.484], [0.548, 5.614, 6.212], [5.582, 7.982, 7.435], [1.497, 9.511, 3.207], [7.204, 4.441, 1.718], [0.323, 3.738, 4.307], [1.38, 0.477, 11.128], [7.098, 8.38, 0.783], [4.567, 4.234, 3.121], [10.4, 6.182, 9.365], [5.658, 1.872, 2.22], [4.992, 10.644, 7.457], [7.494, 2.717, 3.99], [0.51, 1.153, 8.875], [8.761, 5.913, 0.374], [1.009, 7.95, 8.56], [2.561, 11.149, 8.316], [5.51, 4.262, 9.546], [2.646, 5.353, 10.427], [3.12, 0.779, 1.996], [3.391, 2.632, 8.442], [9.186, 4.097, 6.031], [9.5, 0.526, 4.83], [6.118, 9.903, 9.719], [0.689, 0.979, 3.393]], "Ti": [[4.298, 10.389, 9.145], [4.294, 6.143, 2.873], [2.369, 5.852, 6.114], [1.962, 7.821, 1.862], [3.94, 2.413, 2.249], [9.882, 0.431, 3.029], [4.337, 4.012, 4.956], [4.456, 5.035, 10.815], [8.059, 2.113, 9.697], [8.681, 9.098, 1.342], [6.99, 6.581, 1.073], [7.459, 3.364, 5.555], [1.699, 10.87, 1.742]]}}, "structure_relaxed_by_dft": {"cubic_cell_side_angstrom": 11.214, "positions_angstrom": {"Nb": [[10.207, 6.287, 1.841], [8.631, 5.724, 9.59], [10.363, 5.122, 5.259], [10.689, 0.276, 10.672], [7.597, 6.807, 4.354], [1.01, 0.051, 7.17], [2.367, 1.423, 9.72], [8.608, 0.25, 6.449], [7.95, 9.857, 9.357], [2.585, 8.984, 4.73], [5.939, 9.659, 6.225], [7.367, 2.732, 1.972], [10.88, 8.017, 9.918], [1.53, 2.378, 4.245], [5.111, 3.205, 8.089], [5.897, 6.457, 8.387], [2.574, 7.235, 9.416], [1.778, 4.265, 0.717]], "O": [[3.983, 0.615, 10.34], [8.588, 0.452, 8.849], [3.521, 2.342, 4.159], [8.794, 10.463, 11.115], [8.552, 3.879, 9.393], [6.948, 5.21, 5.076], [2.873, 6.478, 7.659], [8.845, 8.158, 9.492], [3.834, 3.572, 0.623], [2.273, 9.445, 1.126], [8.091, 1.973, 6.729], [1.912, 3.352, 2.387], [8.557, 7.243, 2.558], [10.788, 9.901, 9.585], [5.119, 5.101, 7.34], [6.97, 10.994, 5.429], [6.137, 6.805, 2.972], [5.21, 6.037, 0.999], [10.191, 8.151, 0.634], [7.306, 2.173, 0.095], [9.821, 1.857, 10.649], [6.891, 6.378, 10.259], [8.806, 10.169, 2.764], [4.408, 9.405, 5.127], [3.963, 5.912, 4.795], [1.381, 1.387, 5.957], [1.338, 7.488, 10.973], [7.805, 9.807, 7.407], [2.769, 5.934, 1.628], [7.734, 6.069, 7.936], [6.376, 2.066, 8.707], [0.465, 7.291, 2.54], [4.499, 6.731, 9.732], [3.374, 7.868, 3.028], [10.433, 10.845, 6.978], [1.845, 9.814, 6.298], [5.558, 3.029, 6.106], [0.108, 5.078, 0.804], [9.994, 5.142, 3.255], [10.891, 10.959, 1.38], [6.95, 8.219, 5.239], [9.348, 6.746, 5.146], [2.668, 4.019, 5.735], [9.074, 1.817, 2.209], [1.788, 7.363, 5.106], [1.519, 2.957, 10.65], [3.382, 8.935, 9.551], [0.533, 5.528, 6.414], [5.679, 8.048, 7.531], [1.661, 9.951, 3.502], [7.306, 4.515, 1.794], [0.232, 3.583, 4.571], [1.402, 0.435, 11.145], [7.163, 8.373, 0.804], [4.576, 4.292, 3.094], [10.439, 6.197, 9.399], [5.664, 1.937, 2.196], [5.068, 10.706, 7.519], [7.48, 2.761, 4.005], [0.556, 1.069, 8.897], [8.835, 5.942, 0.394], [0.985, 7.962, 8.563], [2.656, 11.204, 8.37], [5.498, 4.291, 9.654], [2.611, 5.356, 10.33], [3.042, 0.929, 1.956], [3.4, 2.664, 8.53], [9.136, 4.147, 6.132], [9.471, 0.558, 4.794], [6.178, 9.92, 9.762], [0.598, 1.069, 3.288]], "Ti": [[4.351, 10.426, 9.201], [4.346, 6.204, 2.872], [2.337, 5.879, 6.079], [2.008, 7.723, 1.701], [3.953, 2.496, 2.222], [9.88, 0.454, 3.004], [4.315, 4.019, 4.932], [4.429, 5.101, 10.858], [8.096, 2.13, 9.739], [8.727, 9.16, 1.289], [7.053, 6.567, 1.108], [7.438, 3.394, 5.584], [1.646, 10.989, 1.81]]}}, "run_times": ["melt and quench on the learned potential PET-MAD-S 1.6 (with VASP's single points, to correct its pressure), 6 runs (102 atoms): 5,474 to 12,684 s each on 4 vCPUs (AMD EPYC).", "r²SCAN+rVV10 relaxation in VASP, 6 runs (102 atoms): 423 to 2,727 s each on 16 vCPUs (AMD EPYC, Intel Xeon).", "r²SCAN response to a field in VASP, 4 runs (102 atoms): 2,527 to 4,565 s each on 16 vCPUs (AMD EPYC).", "r²SCAN+rVV10 force constants in VASP, 4 runs (102 atoms): 610 to 1,502 s each on 16 vCPUs (AMD EPYC, Intel Xeon).", "r²SCAN+rVV10 elastic constants in VASP, 6 runs (102 atoms): 1,098 to 2,103 s each on 16 vCPUs (AMD EPYC, Intel Xeon).", "HSE06 levels in VASP, 4 runs (102 atoms): 354 to 426 s each on 16 vCPUs (AMD EPYC).", "r²SCAN optical spectrum in VASP, 4 runs (102 atoms): 612 to 1,325 s each on 16 vCPUs (AMD EPYC, Intel Xeon)."]}